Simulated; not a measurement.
{"formula": "CsSrGaF6", "space_group": "P312", "property": "band gap", "method": {"name": "HSE06, without phonons or spin–orbit coupling, but for the values that name the coupling", "program": "dft"}, "values": {"band_gap_eV": 7.96, "gap_type": "direct", "valence_top_at": "Γ", "conduction_bottom_at": "Γ", "least_direct_gap_eV": 7.96, "band_gap_with_spin_orbit_eV": 7.95}, "structure": {"cell": {"a": 5.936, "c": 6.143}, "sites": [["Cs", "1a", 0, 0, 0], ["Sr", "1d", "1/3", "2/3", 0.5], ["Ga", "1f", "2/3", "1/3", 0.5], ["F", "6l", 0.4112, 0.0622, 0.6769]], "relaxed_in": "r²SCAN", "starting_structure": "a calculated one from the Alexandria database"}, "ground_state": {"method": "r²SCAN", "program": "dft", "energy_above_hull_meV_per_atom": 67, "band_gap_eV": 6.68, "magnetic_order": "none"}, "notes_on_the_results": {"notes": ["The gap with spin–orbit coupling is HSE06's, less the 0.01 eV that the coupling takes from the gap in r²SCAN on this structure."], "on_the_method": {"known_error": "In our tests on 19 halides to which it gave over 6 eV, HSE06 was 2 eV narrower than the measured gap on average."}}, "run_times": {"this_property": ["HSE06 single point with band energies (9 atoms, 48 k-points, bands at 2 k-points): 16 s on 16 vCPUs (Intel Xeon).", "r²SCAN+SOC single point with band energies (9 atoms, 4×4×4 k-mesh, with a search for the band edges over many further k-points): 14 s on 16 vCPUs (Intel Xeon).", "Together these used 8.0 vCPU-minutes.", "Of these, the runs added for a study of the band edges with spin–orbit coupling (methods run: r²SCAN+SOC) used 3.7 vCPU-minutes.", "A calculation may also rest on runs that weren't added for it."]}}